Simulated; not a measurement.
{"formula": "C16H10N4O5", "space_group": "C2/c", "property": "orbital make-up of the electronic states", "method": {"name": "r²SCAN+rVV10, with Löwdin's projections of the states", "program": "our DFT code", "known_error": "In our tests on 61 crystals, our DFT code and VASP agreed within 0.05 eV on a centre and 1 point on a share nine times in ten, but another choice of orbitals often changes a share by 10 to 60% of itself, and typically moves a centre by 0.1 eV, or by 0.3 for an early metal's d and 0.7 for a metal's p."}, "notes": ["Our DFT code projects the states on free atoms' orbitals, made orthogonal by Löwdin's method, and our own script averages over energy, so counts and shares are approximate.", "A shell's centre is the mean energy of the middle 80% of its filled states, over all its element's atoms, and its marks are the means around their 10% and 90% points. Its count includes its share of the bonds, so a formally empty shell has one too.", "Energies are from the valence-band top, and states are counted down to −12 eV. A shell may have gaps between its marks, so its centre is a mean and needn't be a level. Weight in a distant band can pull a mark far out, and the centre too.", "The shares of the highest filled and the lowest empty state are means over any states that are degenerate with them. Those within 0.3 eV can differ, since a flatter band nearby can outweigh that state.", "The rest of the states lies in shells that aren't named, such as most elements' outer s, or in no orbital, as between the atoms.", "The remaining notes are on the crystal's structure and ground state.", "In a crystal of molecules, the gap in r²SCAN+rVV10 was typically 35 to 45% narrower than by G₀W₀ in our tests."], "caution": "Some of these results are doubtful; see the notes after them.", "structure": {"cell": {"a": 11.259, "b": 10.313, "c": 11.608, "beta": 108.63}, "sites": [["C", "8f", 0.0304, 0.096, 0.3867], ["C", "8f", 0.0673, 0.2756, 0.5349], ["C", "8f", 0.0683, 0.0216, 0.8529], ["C", "8f", 0.1025, 0.1513, 0.4963], ["C", "8f", 0.175, 0.0858, 0.927], ["C", "8f", 0.2093, 0.0875, 0.5724], ["C", "8f", 0.2237, 0.3519, 0.3139], ["C", "8f", 0.2448, 0.0319, 0.0362], ["H", "8f", 0.0547, 0.1437, 0.1681], ["H", "8f", 0.0884, 0.3702, 0.1595], ["H", "8f", 0.1276, 0.4096, 0.6708], ["H", "8f", 0.1716, 0.4197, 0.9076], ["H", "8f", 0.2017, 0.1775, 0.8969], ["O", "4e", 0, 0.9128, 0.25], ["O", "8f", 0.0267, 0.3404, 0.0225], ["O", "8f", 0.1271, 0.4165, 0.2397], ["N", "8f", 0.145, 0.3204, 0.6419], ["N", "8f", 0.2471, 0.2607, 0.7196]], "relaxed_in": "r²SCAN+rVV10", "starting_structure": "a measured one from the Crystallography Open Database"}, "values": {"filled_shells": {"C 2p": {"electrons_per_atom": 2.5, "centre_eV": -5.44, "lower_mark_eV": -9.6, "upper_mark_eV": -1.5}, "H 1s": {"electrons_per_atom": 0.6, "centre_eV": -6.78, "lower_mark_eV": -10.2, "upper_mark_eV": -3.8}, "O 2p": {"electrons_per_atom": 4.5, "centre_eV": -4.46, "lower_mark_eV": -8.9, "upper_mark_eV": -1.1}, "N 2p": {"electrons_per_atom": 3.3, "centre_eV": -5.18, "lower_mark_eV": -10.1, "upper_mark_eV": -0.7}}, "shares_within_0.3_eV_of_the_valence_band_top_percent": {"N 2p": 38, "C 2p": 33, "O 2p": 28, "the rest": 2}, "shares_within_0.3_eV_of_the_conduction_band_bottom_percent": {"C 2p": 73, "N 2p": 15, "O 2p": 6, "H 1s": 1, "the rest": 5}, "shares_of_the_highest_filled_state_percent": {"N 2p": 38, "C 2p": 36, "O 2p": 24, "the rest": 1}, "shares_of_the_lowest_empty_state_percent": {"C 2p": 64, "N 2p": 28, "O 2p": 3, "the rest": 5}}, "ground_state": {"method": "r²SCAN+rVV10", "program": "our DFT code", "energy_above_hull_meV_per_atom": 244, "magnetic_order": "none"}, "notes_on_the_results": {"notes": ["What a shell has below the lowest energy that is counted, as in the 2s bands of N, O and F, is left out, so its count can be short. That limit may run through a band here, so the marks and centres of H 1s and N 2p may depend on it."]}, "run_times": {"this_property": ["Our DFT code, r²SCAN+rVV10 single point with density of states (70 atoms, 48 k-points, 320-point k-mesh for the density of states): 2.9 min on 16 vCPUs (Intel Xeon)."]}}